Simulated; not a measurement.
{"formula": "Rh2VAl", "space_group": "P4/mmm", "property": "Bader charges", "method": {"name": "r²SCAN, with Bader's analysis of the density", "program": "our DFT code", "known_error": "In our tests on over 100 crystals, our DFT code's and VASP's mean charges of an element differed by 0.01 e in the median, and by about 0.3 e at most, in perchlorates, where our DFT code's match a calculation with all the electrons."}, "notes": ["A Bader charge is not an oxidation state: in a salt it's usually smaller, and in an alloy it also counts how the atoms share the space.", "Our own script averages the atoms' charges, and gives any maximum of the density on a bond between two like atoms of a non-metal or metalloid to those atoms.", "Electrons between the atoms, as in an electride, count as an atom's unless the density has a maximum there.", "The remaining notes are on the crystal's structure and ground state.", "r²SCAN can give a metal moments that are too large, or that the real one lacks, and can choose the wrong order."], "caution": "The crystal's structure or ground state is in some doubt; see the notes after the results.", "structure": {"cell": {"a": 2.841, "c": 6.66}, "sites": [["Rh", "2g", 0, 0, 0.2602], ["V", "1c", 0.5, 0.5, 0], ["Al", "1d", 0.5, 0.5, 0.5]], "relaxed_in": "r²SCAN", "starting_structure": "a calculated one from the Alexandria database"}, "values": {"mean_charges_e": {"Rh": -1.6, "V": 1.14, "Al": 2.06}, "mean_basin_volumes_Å3": {"Rh": 19.4, "V": 9.9, "Al": 5.0}}, "ground_state": {"method": "r²SCAN", "program": "our DFT code", "energy_above_hull_meV_per_atom": 23, "magnetic_order": "antiferromagnetic"}, "notes_on_the_results": {"notes": ["The remaining notes are on the crystal's structure and ground state.", "A non-collinear magnetic order, of which none was calculated, is likely to be lower.", "In its magnetic order, a distortion shifts atoms by up to 0.04 Å, which is averaged out in the structure that is given."]}, "run_times": {"this_property": ["Our DFT code, r²SCAN single point with Bader charges (16 atoms, 1,152 k-points, spin-polarised): 1.7 min on 16 vCPUs (AMD EPYC)."]}}